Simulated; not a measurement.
{"what": "The passage of one H₂ molecule from the gas through graphene with a 21.8° tilt boundary of pentagons and heptagons.", "series": ["Gases through graphene with a 21.8° tilt boundary of pentagons and heptagons (the gas changes)", "H₂ through openings in graphene (the opening changes)"], "method": "Plane-wave PAW DFT in VASP 6.6.1, with Gaussian smearing of 0.05 eV, and a correction of the energy for the cell's dipole. Structures, and every value that names no other method, are from r²SCAN+rVV10 on a shifted 2×2 k-mesh, at its own lattice constant. Structures, paths and vibrations are on quicker settings (450 eV, coarser grids and softer datasets), and the values under energies are single points at 500 eV. At each minimum and top the next lower total moment was tried too. So was the next higher, if the free guest and the empty sheet have that much, if moments were opposed, or if the gap for turning a spin was under 1.2 eV. Where a low-lying state had two or more unpaired electrons on separate atoms, one start with those opposed was tried as well. The values of HSE06+D3(BJ), rev-vdW-DF2, RPBE+D3(0) are single points at those structures, from r²SCAN+rVV10's lowest spin state and any of another total within 0.4 eV, and not their own minima or saddles. D3 is added by the library dftd3, with no three-body term. Each value under energies includes the change that r²SCAN+rVV10 gave on a shifted 4×4 k-mesh. The periodic cell is neutral, with one guest, and the sheet free-standing, with no substrate or field. Spin is collinear, with no spin–orbit coupling. Energies are static, with no zero-point or thermal terms, except where they say so.", "search": "The learned potential PET-MAD-S 1.6 proposed the structures. It relaxed the gas from 36 random places and turns within the sheet, each at a fixed height and within 1.9 Å of the defect's middle, and from ten above it. From 2 of the lowest of those in which the gas and the sheet stayed whole, it pulled the gas out to both sides, which gave 2 whole ways through. r²SCAN+rVV10 followed the lowest from end to end, by our own optimiser: each image was relaxed across the path, with a spring to its proposed place, and the saddles of any highest humps were then converged with no spring. A saddle's order was tested only in the gas's own vibrations. Minima were relaxed in r²SCAN+rVV10 with every atom free and the cell fixed. No way was tried on which the gas comes out in pieces or changes atoms with the sheet, and reactions weren't searched for, so a lower route or minimum may exist.", "lab_check": "This kind missed four of its five marks against measurements, in r²SCAN+rVV10, one of them only for want of two rates. The barriers out of bilayer silica's cage for Ar, Kr and Xe are 1% under, 11% over and 22% over those that we infer from release temperatures on Ru (Zhong et al., Adv. Funct. Mater. 29, 1806583), so their rise from Ar to Xe is 57% too steep. Ten wells on graphene are 19% deeper in all than values scaled from graphite's, and neon's twice as deep. Three wells' heights are within 4%. Of twelve measured limits on rates through perfect sheets, ten are met, and for two we have no rate. We found no measured barrier for a known vacancy, boundary or hole, so those are unchecked.", "known_errors": "The search can miss a lower path or minimum. Eight random cases were searched again, harder and from another seed: seven gave the same within 2 meV, and one a top 16% higher. In cells 1.8 times as large, three cases on graphene and h-BN had tops and wells within 7%. The other functionals are at the main one's lattice constant, so part of their spread is strain. In graphene and h-BN, RPBE gains about 0.8 eV for each Å by which the sheet's bonds lengthen in all, which can be most of a low barrier, and rev-vdW-DF2 a third of that. On the chalcogenides that turns the relaxations' noise into up to 0.01 eV, or all of helium's well. ", "definitions": "Energies count from the free, relaxed gas and the empty sheet, unless they say otherwise. The path runs from above the sheet to below it. A height is that of the gas's centre of mass over the sheet's middle plane, as that lies about the opening. A well is a minimum in which the gas is whole, and none of its atoms lies within 1.2 times their covalent radii's sum of one of the sheet's. A minimum that fails that test counts as bonded, but for a noble gas's. The energy that is simply called the well's is that of the lowest before the path's first hump, or where the faces are alike, of any deeper one after its last, whose mirror image would come first. One within the opening is any between the first and last humps, and can lie outside the sheet. The contacts are the shortest, and the tightest for the atoms' covalent radii, and needn't be whole shells. An element's widening is the mean move, away from the gas and within the sheet's plane, of its atom that is nearest to the gas and any up to 0.3 Å further. A tilt is the angle of the molecule's axis from the upward normal.", "empty_sheet": {"cell": "C96", "lattice_constant_A": 2.456, "faces_are_alike": true, "widest_straight_channel_radius_to_the_nuclei_A": 1.54, "cell_moment_muB": 0, "about": "The cell holds two opposed boundaries, 9.7 Å apart. Its sides were relaxed beforehand in another program (our DFT code), and scaled to this lattice constant."}, "free_gas": {"bonds_A": ["H–H 0.742"], "moment_muB": 0}, "energies": {"top_over_the_free_gas_eV": {"r²SCAN+rVV10": 7.49, "HSE06+D3(BJ)": 7.33, "rev-vdW-DF2": 7.29, "RPBE+D3(0)": 7.32}, "well_over_the_free_gas_eV": {"r²SCAN+rVV10": -0.048, "HSE06+D3(BJ)": -0.065, "rev-vdW-DF2": -0.057, "RPBE+D3(0)": -0.061}, "top_over_the_well_eV": {"r²SCAN+rVV10": 7.54, "HSE06+D3(BJ)": 7.4, "rev-vdW-DF2": 7.35, "RPBE+D3(0)": 7.39}}, "the_gas's_vibrations_per_cm": {"about": "Harmonic, with the sheet held still, and negative where imaginary. Those under about 100 are within the noise.", "free": [4417], "at_the_top": [1542, 1571, 1867, 2155, 4427], "along_the_path": -1213}, "what_zero_point_energy_would_add_to_the_top_eV": 0.443, "rates": {"about": "Passages a second through one opening, from the gas at 1 bar, by harmonic transition-state theory with no tunnelling: the prefactor times exp(−top/kT). The prefactor has the ideal gas's free energy, and its vibrations and zero-point energy, free and at the top, with the sheet held still and soft or imaginary modes taken as at least 50 cm⁻¹. It counts one saddle, however many alike there are, and assumes that the opening is empty, so it's rough, by a factor of ten or more. A method whose rate would exceed that at which the gas arrives at the channel is left out.", "at_25_C": {"the_gas's_entropy_J_per_mol_K": 130, "log10_of_arrivals_per_s": 8.9, "log10_of_the_prefactor_per_s": 0.0, "log10_of_the_rate_per_s": {"r²SCAN+rVV10": -126.6, "HSE06+D3(BJ)": -123.9, "rev-vdW-DF2": -123.2, "RPBE+D3(0)": -123.7}, "spread_in_decades": 3.4}, "at_400_C": {"the_gas's_entropy_J_per_mol_K": 154, "log10_of_arrivals_per_s": 8.7, "log10_of_the_prefactor_per_s": 3.3, "log10_of_the_rate_per_s": {"r²SCAN+rVV10": -52.7, "HSE06+D3(BJ)": -51.5, "rev-vdW-DF2": -51.2, "RPBE+D3(0)": -51.5}, "spread_in_decades": 1.5}}, "well_before_the_top": {"height_A": 2.96, "from_the_axis_A": 0.05, "tilt_degrees": 84, "own_bonds_A": ["H–H 0.744"], "closest_contacts_A": ["H to C 3.12", "H to C 3.14", "H to C 3.19", "H to C 3.29", "H to C 3.32", "H to C 3.36"], "bader_charge_e": 0.0, "largest_move_of_a_sheet_atom_A": 0.02, "cell_moment_muB": 0}, "top_of_the_path": {"height_A": 0.07, "from_the_axis_A": 0.02, "tilt_degrees": 6, "own_bonds_A": ["H–H 0.713"], "closest_contacts_A": ["H to C 1.64", "H to C 1.68", "H to C 1.72", "H to C 1.72", "H to C 1.72", "H to C 1.72"], "bader_charge_e": -0.02, "widening_A": {"C": 0.07}, "largest_move_of_a_sheet_atom_A": 0.53, "cell_moment_muB": 0, "energy_of_deforming_the_sheet_alone_eV": 0.81}, "path": {"about": "In r²SCAN+rVV10 on the quicker settings and the coarser mesh, with the smearing's entropy. Here energies count from the first image, in which the gas is already near the sheet, at about -0.04 eV from the free gas. The images include the saddles that were climbed. The others are only roughly relaxed, on springs, and can lie a few per cent over those. Of two humps that mirror each other only one was climbed.", "images_height_A": [3.27, 2.76, 2.27, 1.81, 1.35, 0.82, 0.07, -0.75, -1.3, -1.73, -2.2, -2.68, -3.2], "images_eV": [0.0, 0.0, 0.11, 0.64, 2.01, 4.7, 7.53, 4.51, 1.86, 0.61, 0.11, 0.0, 0.0], "images_tilt_degrees": [86, 85, 66, 40, 10, 21, 6, 28, 17, 40, 69, 86, 87], "saddles": [{"height_A": 0.07, "eV": 7.53}]}, "structures": {"about": "Cartesian positions in Å, from r²SCAN+rVV10, of the guest and then of 30 of the sheet's atoms about its way.", "cell": [[13.058, 0.0, 0.0], [0.0, 19.357, 0.0], [0.0, 0.0, 14.0]], "empty": ["C -3.27 2.38 0.03", "C -2.79 1.11 0.04", "C -5.03 0.00 0.03", "C -1.43 0.72 0.04", "C 0.95 1.39 0.03", "C -0.44 1.71 0.03", "C 5.10 -0.72 0.04", "C 1.84 2.52 0.02", "C 1.38 3.87 0.01", "C -2.31 3.41 0.01", "C -0.92 3.08 0.02", "C 0.00 4.16 0.01", "C 3.74 -1.11 0.04", "C 3.26 2.38 0.03", "C 3.26 -2.38 0.03", "C -2.31 -3.41 0.02", "C 2.89 0.00 0.04", "C 1.50 0.00 0.03", "C 3.74 1.11 0.04", "C 5.10 0.72 0.04", "C 1.84 -2.52 0.02", "C -0.44 -1.71 0.03", "C 0.95 -1.39 0.03", "C -0.92 -3.08 0.02", "C 0.00 -4.16 0.01", "C 1.38 -3.87 0.01", "C -1.43 -0.72 0.04", "C -3.64 0.00 0.04", "C -2.79 -1.11 0.04", "C -3.27 -2.38 0.03"], "well_before_the_top": ["H -0.41 0.05 2.89", "H 0.32 -0.08 2.97", "C -3.27 2.38 0.01", "C -2.79 1.11 0.02", "C -5.03 0.00 0.02", "C -1.43 0.72 0.01", "C 0.95 1.39 0.01", "C -0.44 1.71 0.01", "C 5.10 -0.72 0.02", "C 1.84 2.52 0.01", "C 1.38 3.87 0.00", "C -2.31 3.41 0.01", "C -0.92 3.08 0.01", "C 0.00 4.16 0.00", "C 3.74 -1.11 0.02", "C 3.26 2.38 0.01", "C 3.26 -2.38 0.01", "C -2.31 -3.41 0.01", "C 2.89 0.00 0.02", "C 1.50 0.00 0.01", "C 3.74 1.11 0.02", "C 5.10 0.72 0.02", "C 1.84 -2.52 0.01", "C -0.44 -1.71 0.01", "C 0.95 -1.39 0.01", "C -0.92 -3.08 0.01", "C 0.00 -4.16 0.00", "C 1.38 -3.87 0.00", "C -1.43 -0.72 0.01", "C -3.64 0.00 0.02", "C -2.79 -1.11 0.02", "C -3.27 -2.38 0.01"], "top_of_the_path": ["H -0.06 0.00 0.04", "H 0.02 0.00 0.75", "C -3.30 2.40 0.33", "C -2.85 1.13 0.55", "C -5.05 0.00 0.31", "C -1.52 0.75 0.55", "C 1.00 1.44 0.29", "C -0.47 1.75 0.38", "C 5.13 -0.72 0.21", "C 1.87 2.56 0.19", "C 1.39 3.90 0.10", "C -2.33 3.43 0.21", "C -0.93 3.11 0.25", "C 0.00 4.18 0.10", "C 3.78 -1.12 0.26", "C 3.28 2.39 0.18", "C 3.28 -2.39 0.18", "C -2.33 -3.43 0.21", "C 2.96 0.00 0.31", "C 1.60 0.00 0.30", "C 3.78 1.12 0.26", "C 5.13 0.72 0.21", "C 1.87 -2.56 0.19", "C -0.47 -1.75 0.38", "C 1.00 -1.44 0.29", "C -0.93 -3.11 0.25", "C 0.00 -4.18 0.10", "C 1.39 -3.90 0.10", "C -1.52 -0.75 0.56", "C -3.69 0.00 0.53", "C -2.85 -1.13 0.55", "C -3.30 -2.40 0.33"]}, "run_times": ["r²SCAN+rVV10 relaxations of the perfect sheet's unit in VASP, at eight lattice constants (2 atoms): 292 s on 8 vCPUs (AMD EPYC).", "r²SCAN+rVV10 relaxation in VASP, with any trials of other spin states, 5 runs (96 to 98 atoms): 1,209 to 2,629 s each on 16 vCPUs (AMD EPYC).", "r²SCAN+rVV10 relaxation in VASP, with any trials of other spin states (2 atoms): 126 s on 8 vCPUs (AMD EPYC).", "a search for resting places and paths, by the learned potential PET-MAD-S 1.6 (98 atoms): 560 s on 8 vCPUs (AMD EPYC).", "r²SCAN+rVV10 relaxation of one image across its path, in VASP, 14 runs (98 atoms): 496 to 2,171 s each on 16 vCPUs (AMD EPYC, Intel Xeon).", "r²SCAN+rVV10 search for a saddle in VASP, with the guest's vibrations and any trials of other spin states there (98 atoms): 4,054 s on 16 vCPUs (AMD EPYC).", "single points in VASP, with any trials of other spin states, by r²SCAN+rVV10, rev-vdW-DF2, RPBE+D3(0), 3 runs (96 to 98 atoms): 5,842 to 7,131 s each on 16 vCPUs (AMD EPYC, Intel Xeon).", "single points in VASP, with any trials of other spin states, by r²SCAN+rVV10, HSE06+D3(BJ), 3 runs (96 to 98 atoms): 2,837 to 4,770 s each on 32 vCPUs (AMD EPYC, Intel Xeon).", "single points in VASP, with any trials of other spin states, by r²SCAN+rVV10 (96 atoms): 1,641 s on 16 vCPUs (AMD EPYC).", "the guest's vibrations by finite differences, in r²SCAN+rVV10, in VASP (2 atoms): 444 s on 8 vCPUs (Intel Xeon).", "single points in VASP, with any trials of other spin states, by r²SCAN+rVV10, rev-vdW-DF2, RPBE+D3(0) (2 atoms): 160 s on 8 vCPUs (AMD EPYC).", "single points in VASP, with any trials of other spin states, by r²SCAN+rVV10, HSE06+D3(BJ) (2 atoms): 166 s on 8 vCPUs (AMD EPYC).", "single points in VASP, with any trials of other spin states, by r²SCAN+rVV10 (2 atoms): 59 s on 8 vCPUs (Intel Xeon)."]}